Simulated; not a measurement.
{"title": "On MnCl₂(10-14), one Mn atom takes 1 PF₃", "sort": "ligand addition", "process": "A model of a step in thermal atomic layer etching. Materials and reagents are varied systematically, so this pair needn't be a known or workable etch.", "surface": "MnCl₂(10-14). The reacting atom is one of the top Mn atoms, chosen for its low coordination. It starts with 5 Cl as neighbours, of which no Cl is terminal.", "notation": "Each energy is that of its equation's right side less the left, so it's negative where energy is released. What isn't in square brackets is a gas.", "series": [{"series": "On chlorides, heavier halides and chlorinated surfaces, a metal atom takes 1 PF₃", "what_changes": "the surface", "here": "MnCl₂(10-14)"}, {"series": "On the (10-14) face of a dichloride of the CdCl₂ type, a metal atom takes 1 PF₃", "what_changes": "the compound", "here": "MnCl₂"}, {"series": "On MnCl₂(10-14), one Mn atom takes 1 of a neutral base", "what_changes": "the ligand", "here": "PF₃"}, {"series": "On MnCl₂(10-14), one Mn atom takes one PF₃ after another", "what_changes": "their number", "here": 1}], "method": {"slab": "The slab was cut from the crystal, at r²SCAN+rVV10's lattice, as a stoichiometric and nonpolar one whose ending the learned potential PET-MAD chose. Both its sides were relaxed in r²SCAN+rVV10 before its lowest atoms were held. Its ions start in high spin, all parallel. The searches for lower electronic states keep that order, and no Hubbard U is used. For this record DFT relaxed all but the 18 held atoms of the slab's 72 (Mn₂₄Cl₄₈), in a periodic cell of 13.15 by 13.15 Å at 66° (1.58 nm²) that is 27.5 Å high.", "dft": "Plane-wave PAW DFT in our DFT code, with a cutoff of 570 eV (around which the plane waves fade out), the Γ point alone, Gaussian smearing of 0.02 eV and a dipole correction. Each gas is one molecule in a box, at the same cutoff. Structures were converged on r²SCAN+rVV10's own forces, to 0.03 eV/Å unless a doubt says otherwise, by our optimiser, in which a learned potential only chooses the next point. Each energy is then a single point with a search for lower electronic states, magnetic ones included. The values in HSE06-D3(BJ), rev-vdW-DF2, RPBE and ωB97M-V are such single points on r²SCAN+rVV10's structures, and not those methods' own minima or saddles. RPBE has no dispersion term, so can put a state that dispersion binds, as it does a large adsorbed molecule, far too high.", "search": "Each changed surface was searched with the potential PET-MAD-S 1.6, learned from r²SCAN without spin, with D3(BJ) added, in 144 to 480 relaxations from random starts, short hot dynamics, ligands placed anew and hops of anions. That potential was shown Mg in place of Mn. The lowest forms were then annealed and ranked again by a second learned potential, for further starts. Only forms in which every ligand is whole and bonded to the reacting atom, and no other metal atom has moved by over 1.6 Å, were counted. Those counts include a deeper search, from new starts and with more moves of anions, for the surface without its Mn atom and 2 Cl. The vacancy was also searched without the limit on moves, which gained 0.1 eV at most. Molecules' shapes and spins were searched with the learned potential OrbMol-v2. DFT relaxed the lowest one or few of each, and its own lowest is given. A lower form may exist.", "crystal": "The bulk crystal is MnCl₂ in the space group R-3m, relaxed in r²SCAN+rVV10, with a 7×7×7 mesh of k-points. It starts as a ferromagnet, and its largest moment in μB ends at 4.6 in HSE06-D3(BJ), 4.6 in RPBE, 4.5 in rev-vdW-DF2, 4.6 in r²SCAN+rVV10 and 4.6 in ωB97M-V."}, "known_errors": ["This sort of step hasn't been checked against measurements on surfaces.", "A search with twice the effort and another seed led DFT to a form of one of the changed surfaces over 0.1 eV lower in 11 of 46 repeated cases (by up to 1.33 eV). Those repeats were made without any deeper search. On halides, slabs with 1.5 to 2.1 times the atoms changed 12 cases' energies by 0.076 eV on average (2.1% of their mean size), and by at most 0.22. VASP, on the same structures and where it found the same total moments, changed 26 cases' energies by 0.035 eV on average (1.3% of their mean size), and by at most 0.18. A finer k-mesh changed 24 cases' energies by 0.007 eV on average (0.2% of their mean size), and by at most 0.08.", "With two or more ligands on the atom, one search alone can miss a far lower form. ", "Molecules and crystals passed our check of the changes between like cases, against measured or tabulated enthalpies, which include the vibrations that these energies lack. r²SCAN+rVV10's mean errors, with their shares of the enthalpies' mean size, were 0.17 eV (5%) for 19 sublimations of halides, 0.10 eV (9%) for 13 gaseous dimers and adducts, 0.31 eV (33%) for 9 gas reactions that each exchange two to four F for Cl (half of it from InF₃ alone) and 0.33 eV (35%) for 4 reactions that form gaseous acetylacetonates. In the first two groups its values mostly lie above the enthalpies. On r²SCAN+rVV10's structures the four shares were 4, 8, 50 and 52% in HSE06-D3(BJ); 11, 10, 39 and 46% in rev-vdW-DF2; 43, 42, 41 and 53% in RPBE; 4, 5, 35 and 24% in ωB97M-V.", "Energies are electronic ones, extrapolated to no smearing, with no zero-point, thermal or entropy terms and no spin–orbit coupling. They hold for this slab and coverage, and the slab's size wasn't varied for this case.", "These are differences between minima. No barrier was calculated, nor any decomposition of the ligands, and each gas is the one written molecule, though some would condense or form larger ones."], "values": [{"quantity": "energy to take up the last ligand", "definition": "[the starting surface] + PF₃ → [the surface with 1 PF₃ on its Mn atom]", "eV": {"r²SCAN+rVV10": -0.47, "HSE06-D3(BJ)": -0.45, "rev-vdW-DF2": -0.32, "RPBE": 0.09, "ωB97M-V": -0.39}, "agreement": "The 4 methods with dispersion agree on the sign, and span 0.15 eV, or 32% of r²SCAN+rVV10's value. RPBE, without dispersion, has the opposite sign to r²SCAN+rVV10."}, {"quantity": "energy for the atom to leave with its ligands", "definition": "[the surface with 1 PF₃ on its Mn atom] → [the surface without its Mn atom and 2 Cl] + MnCl₂(PF₃)", "eV": {"r²SCAN+rVV10": 2.92, "HSE06-D3(BJ)": 3.15, "rev-vdW-DF2": 2.39, "RPBE": 0.93, "ωB97M-V": 3.22}, "agreement": "The 4 methods with dispersion agree on the sign, and span 0.83 eV, or 28% of r²SCAN+rVV10's value. RPBE, without dispersion, has the same sign as r²SCAN+rVV10."}, {"quantity": "energy for the atom to leave as its plain halide", "definition": "[the starting surface] → [the surface without its Mn atom and 2 Cl] + MnCl₂", "eV": {"r²SCAN+rVV10": 2.81, "HSE06-D3(BJ)": 3.01, "rev-vdW-DF2": 2.31, "RPBE": 1.07, "ωB97M-V": 3.09}, "agreement": "The 4 methods with dispersion agree on the sign, and span 0.78 eV, or 28% of r²SCAN+rVV10's value. RPBE, without dispersion, has the same sign as r²SCAN+rVV10."}, {"quantity": "energy of the whole removal from this site", "definition": "[the starting surface] + PF₃ → [the surface without its Mn atom and 2 Cl] + MnCl₂(PF₃)", "eV": {"r²SCAN+rVV10": 2.45, "HSE06-D3(BJ)": 2.71, "rev-vdW-DF2": 2.07, "RPBE": 1.02, "ωB97M-V": 2.83}, "agreement": "The 4 methods with dispersion agree on the sign, and span 0.76 eV, or 31% of r²SCAN+rVV10's value. RPBE, without dispersion, has the same sign as r²SCAN+rVV10."}, {"quantity": "energy of the whole removal from the bulk crystal", "definition": "[one Mn atom's share of the bulk crystal] + PF₃ → MnCl₂(PF₃)", "eV": {"r²SCAN+rVV10": 1.93, "HSE06-D3(BJ)": 2.1, "rev-vdW-DF2": 1.66, "RPBE": 0.81, "ωB97M-V": 2.21}, "agreement": "The 4 methods with dispersion agree on the sign, and span 0.55 eV, or 28% of r²SCAN+rVV10's value. RPBE, without dispersion, has the same sign as r²SCAN+rVV10."}], "states": {"about": "All of these are r²SCAN+rVV10's, unless a key names another method. An atom's number is its place in the cell, and a bonded neighbour is any atom within about 1.3 times the sum of the covalent radii. Atoms' moments are Hirshfeld's. A slab's gap and edges are those of the whole thin slab at its k-points, surface states and underside included, so they aren't the material's own. Where a molecule has no bound empty level, its LUMO is a state of its box. The dipole is the whole cell's, and is positive where its positive end is on top. Numbers differ from state to state. Positions are those of the reacting atom, its ligands and their bonded neighbours, or of the atoms around a vacancy, with the vacuum along +z.", "each": [{"state": "the starting surface", "formula": "Mn₂₄Cl₄₈", "bonded_neighbours_Å": {"Mn10": "Cl62 2.41, Cl61 2.41, Cl28 2.46, Cl59 2.59, Cl60 2.59"}, "bonds_that_tie_it_to_the_surface_Å": {"Mn10": [2.41, 2.41, 2.46, 2.59, 2.59]}, "bader_charges_e": {"Mn10": 1.41}, "moments_muB": {"cell": 120.0, "Mn10": 4.63, "sizes on the other Mn": "4.61 to 4.63"}, "gap_eV": {"r²SCAN+rVV10": 2.5, "HSE06-D3(BJ)": 4.2}, "band_edges_from_the_vacuum_eV": {"r²SCAN+rVV10": {"highest_filled": -6.2, "lowest_empty": -3.71}, "HSE06-D3(BJ)": {"highest_filled": -7.09, "lowest_empty": -2.89}}, "dipole_e_Å": 0.0, "positions_Å": "Mn10 12.88 0.41 13.81; Cl28 13.06 0.14 11.37; Cl59 15.41 -0.12 13.95; Cl60 12.34 -2.12 13.95; Cl61 13.61 2.65 14.31; Cl62 10.54 0.65 14.31"}, {"state": "the surface with 1 PF₃ on its Mn atom", "formula": "Mn₂₄PCl₄₈F₃", "other_starts_relaxed_by_dft_lie_higher_by_eV": [0.0], "bonded_neighbours_Å": {"Mn10": "Cl62 2.44, Cl61 2.45, Cl28 2.50, Cl60 2.62, Cl59 2.64, P73 2.69"}, "bonds_that_tie_it_to_the_surface_Å": {"Mn10": [2.44, 2.45, 2.5, 2.62, 2.64]}, "ligands'_bonds_to_metal_atoms_Å": ["PF₃: P73–Mn10 2.69"], "rise_from_its_starting_place_Å": 0.11, "bader_charges_e": {"Mn10": 1.4, "P73": 2.48, "sum over the ligands": 0.03}, "moments_muB": {"cell": 120.0, "Mn10": 4.58, "sizes on the other Mn": "4.60 to 4.63"}, "gap_eV": {"r²SCAN+rVV10": 2.5, "HSE06-D3(BJ)": 4.21}, "band_edges_from_the_vacuum_eV": {"r²SCAN+rVV10": {"highest_filled": -6.11, "lowest_empty": -3.61}, "HSE06-D3(BJ)": {"highest_filled": -7.03, "lowest_empty": -2.82}}, "dipole_e_Å": 0.08, "positions_Å": "Mn10 12.89 0.39 13.92; Cl28 13.06 0.13 11.44; Cl59 15.48 -0.10 13.96; Cl60 12.30 -2.17 13.97; Cl61 13.63 2.70 14.26; Cl62 10.48 0.64 14.26; P73 13.09 0.32 16.60; F74 12.24 1.41 17.31; F75 14.48 0.65 17.23; F76 12.70 -0.91 17.47"}, {"state": "PF₃", "formula": "PF₃", "bader_charges_e": {"P1": 2.46}}, {"state": "the surface without its Mn atom and 2 Cl", "formula": "Mn₂₃Cl₄₆", "bonded_neighbours_Å": {"Cl27": "Mn22 2.41, Mn23 2.41", "Cl58": "Mn21 2.30, Mn22 2.53", "Cl59": "Mn14 2.30, Mn23 2.53", "Mn22": "Cl27 2.41, Cl58 2.53, Cl52 2.53, Cl57 2.61, Cl48 2.61, Cl46 2.66", "Mn23": "Cl27 2.41, Cl59 2.53, Cl52 2.53, Cl44 2.61, Cl55 2.61, Cl50 2.66", "Mn21": "Cl58 2.30, Cl63 2.35, Cl57 2.43, Cl56 2.44", "Mn14": "Cl59 2.30, Cl60 2.35, Cl44 2.43, Cl45 2.44"}, "moments_muB": {"cell": 115.0, "sizes on the other Mn": "4.60 to 4.63"}, "gap_eV": {"r²SCAN+rVV10": 2.47, "HSE06-D3(BJ)": 4.17}, "dipole_e_Å": 0.17, "positions_Å": "Mn14 9.83 -2.12 13.86; Mn21 16.43 2.19 13.86; Mn22 15.44 -0.28 11.58; Mn23 12.49 -2.21 11.58; Cl27 13.07 0.13 11.41; Cl58 15.49 0.10 14.08; Cl59 12.12 -2.10 14.08"}, {"state": "MnCl₂(PF₃)", "formula": "MnPCl₂F₃", "bonded_neighbours_Å": {"Mn1": "Cl3 2.18, Cl2 2.20, P4 2.68"}, "bader_charges_e": {"Mn1": 1.29, "Cl2": -0.66, "Cl3": -0.67, "P4": 2.48}, "moments_muB": {"molecule": 5.0, "Mn1": 4.62, "Cl2": 0.14, "Cl3": 0.14}, "homo_lumo_gap_eV": {"r²SCAN+rVV10": 3.12, "HSE06-D3(BJ)": 4.75}, "positions_Å": "Mn1 8.39 7.45 7.78; Cl2 6.70 8.45 6.80; Cl3 9.78 5.97 8.56; P4 9.24 9.93 8.36; F5 8.17 10.75 9.13; F6 9.39 10.80 7.09; F7 10.51 10.39 9.14"}, {"state": "MnCl₂", "formula": "MnCl₂", "bonded_neighbours_Å": {"Mn1": "Cl2 2.16, Cl3 2.16"}, "bader_charges_e": {"Mn1": 1.31, "Cl3": -0.66}, "moments_muB": {"molecule": 5.0, "Mn1": 4.75, "Cl2": 0.13, "Cl3": 0.13}}]}, "run_times": ["r²SCAN+rVV10 relaxation in our DFT code, with the learned potential PET-MAD choosing the steps, 5 runs (69 to 76 atoms): 179 to 667 s each on 16 vCPUs (AMD EPYC, Intel Xeon).", "r²SCAN+rVV10 single point in our DFT code, with a search for lower electronic states, 5 runs (69 to 76 atoms): 123 to 392 s each on 16 vCPUs (AMD EPYC, Intel Xeon).", "search for low forms with the learned potential PET-MAD and D3(BJ), 5 runs (69 to 76 atoms): 477 to 1,474 s each on 16 vCPUs (AMD EPYC, Intel Xeon).", "search for low forms with the learned potential PET-MAD and D3(BJ) (72 atoms): 858 s on 32 vCPUs (AMD EPYC).", "rev-vdW-DF2 single point in our DFT code, with a search for lower electronic states, 4 runs (69 to 76 atoms): 45 to 142 s each on 16 vCPUs (AMD EPYC, Intel Xeon).", "RPBE single point in our DFT code, with a search for lower electronic states, 4 runs (69 to 76 atoms): 33 to 108 s each on 16 vCPUs (AMD EPYC).", "HSE06-D3(BJ) single point in our DFT code, with a search for lower electronic states, 3 runs (69 to 72 atoms): 20 to 24 s each on one H200.", "ωB97M-V single point in our DFT code, with a search for lower electronic states, 2 runs (69 to 72 atoms): 53 to 66 s each on one H200.", "anneals by molecular dynamics, and relaxations with a learned potential, and not DFT, 3 runs (69 to 76 atoms): 27 to 120 s each on one shared H100.", "HSE06-D3(BJ) single point in our DFT code, with a search for lower electronic states (76 atoms): 30 s on one H100.", "ωB97M-V single point in our DFT code, with a search for lower electronic states, 2 runs (69 to 76 atoms): 63 to 72 s each on one H100.", "search for a molecule's low forms with the learned potential OrbMol-v2, 3 runs (3 to 7 atoms): 12 to 35 s each on 8 vCPUs (AMD EPYC).", "r²SCAN+rVV10 relaxation of a molecule in our DFT code, with the learned potential OrbMol-v2 choosing the steps, 3 runs (3 to 7 atoms): 17 to 87 s each on 16 vCPUs (AMD EPYC).", "r²SCAN+rVV10 single point of a molecule in our DFT code, with a search for lower electronic states, 2 runs (3 to 4 atoms): 38 to 61 s each on 8 vCPUs (AMD EPYC).", "rev-vdW-DF2 single point of a molecule in our DFT code, with a search for lower electronic states, 2 runs (3 to 4 atoms): 18 to 35 s each on 8 vCPUs (AMD EPYC).", "RPBE single point of a molecule in our DFT code, with a search for lower electronic states, 2 runs (3 to 4 atoms): 12 to 20 s each on 8 vCPUs (AMD EPYC).", "HSE06-D3(BJ) single point of a molecule in our DFT code, with a search for lower electronic states (4 atoms): 23 s on 8 vCPUs (AMD EPYC).", "ωB97M-V single point of a molecule in our DFT code, with a search for lower electronic states (4 atoms): 57 s on 8 vCPUs (AMD EPYC).", "r²SCAN+rVV10 single point of a molecule in our DFT code, with a search for lower electronic states (7 atoms): 142 s on 16 vCPUs (Intel Xeon Platinum 8488C).", "rev-vdW-DF2 single point of a molecule in our DFT code, with a search for lower electronic states (7 atoms): 78 s on 16 vCPUs (Intel Xeon).", "RPBE single point of a molecule in our DFT code, with a search for lower electronic states (7 atoms): 219 s on 16 vCPUs (Intel Xeon).", "HSE06-D3(BJ) single point of a molecule in our DFT code, with a search for lower electronic states (7 atoms): 18 s on one H100.", "ωB97M-V single point of a molecule in our DFT code, with a search for lower electronic states (7 atoms): 24 s on one H100.", "HSE06-D3(BJ) single point of a molecule in our DFT code, with a search for lower electronic states (3 atoms): 15 s on one H200.", "ωB97M-V single point of a molecule in our DFT code, with a search for lower electronic states (3 atoms): 23 s on one H200.", "r²SCAN+rVV10 single point of the bulk crystal in our DFT code, with a search for lower electronic states (3 atoms): 7 s on 16 vCPUs (AMD EPYC).", "rev-vdW-DF2 single point of the bulk crystal in our DFT code, with a search for lower electronic states (3 atoms): 6 s on 16 vCPUs (AMD EPYC).", "RPBE single point of the bulk crystal in our DFT code, with a search for lower electronic states (3 atoms): 6 s on 16 vCPUs (AMD EPYC).", "HSE06-D3(BJ) single point of the bulk crystal in our DFT code, with a search for lower electronic states (3 atoms): 14 s on one H100.", "ωB97M-V single point of the bulk crystal in our DFT code, with a search for lower electronic states (3 atoms): 23 s on one H200."]}